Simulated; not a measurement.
{"formula": "LiPaAsN", "space_group": "P4/nmm", "property": "band gap", "method": {"name": "HSE06, without phonons or spin–orbit coupling, but for the values that name the coupling", "program": "dft", "known_error": "In our three tests on gaps that end in an empty f level, HSE06 without spin–orbit coupling lay 0 to 1.1 eV above the measured optical gap."}, "notes": ["The change that spin–orbit coupling makes to the gap is from HSE06 made self-consistent with it.", "The remaining notes are on the crystal's structure and ground state.", "Few compounds of Pa have been made, so a missing competing phase is likelier than usual.", "The ground state's two gaps alone don't show whether spin–orbit coupling has inverted the bands."], "caution": "Some of these results are doubtful; see the notes after them.", "values": {"band_gap_eV": 0.45, "gap_type": "indirect", "valence_top_at": "Γ", "conduction_bottom_at": "Z", "least_direct_gap_eV": 0.49, "least_direct_gap_at": "Γ", "band_gap_with_spin_orbit_eV": 0.28, "least_direct_gap_with_spin_orbit_eV": 0.36}, "structure": {"origin_choice": 2, "cell": {"a": 3.872, "c": 8.85}, "sites": [["Li", "2a", 0.75, 0.25, 0], ["Pa", "2c", 0.25, 0.25, 0.3634], ["As", "2c", 0.25, 0.25, 0.8082], ["N", "2b", 0.75, 0.25, 0.5]], "relaxed_in": "r²SCAN", "starting_structure": "a calculated one from the Alexandria database"}, "ground_state": {"method": "r²SCAN", "program": "dft", "energy_above_hull_meV_per_atom": 0, "band_gap_eV": 0.26, "band_gap_with_spin_orbit_eV": 0.17, "magnetic_order": "none"}, "notes_on_the_results": {"notes": ["In so narrow a gap the coupling may have inverted the bands, which this calculation doesn't check."]}, "run_times": {"this_property": ["HSE06 single point with band energies, 2 runs (8 atoms, 147 k-points): 86 s (bands at 5 k-points) and 1.8 min (bands at 7 k-points) on 16 vCPUs (Intel Xeon).", "HSE06 single point (8 atoms, 147 k-points): 24 s on 16 vCPUs (AMD EPYC).", "HSE06+SOC single point with band energies, 3 runs (8 atoms, 147 k-points): from 2.4 min (bands at 1 k-point) to 8.6 min (bands at 5 k-points) on 16 vCPUs, summing to 19 min.", "Together these used 5.9 vCPU-hours."]}}